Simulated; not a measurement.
{"formula": "BaLu2O4", "space_group": "Pnma", "property": "relaxed structure and formation energy", "method": {"name": "r²SCAN", "program": "dft", "known_error": "On oxides and halides in our tests, it missed measured formation enthalpies by 0.07 eV per atom and volumes by 1% on average. Its competing phases and elements may have used one too. Put on one zero, their energies agreed within 0.13 meV per atom in nine of ten, but about one magnetic run in fifty ended in another state."}, "notes": ["A learned potential took the relaxation's first steps, and DFT finished it. No distortion of lower symmetry was looked for, except any that an order of spins or orbitals brings, so the crystal may be unstable against one.", "The hull is built from a list of measured and predicted phases of these elements, in the same method. Most of those were relaxed by a learned potential and then loosely by DFT, which in a few left the potential's cell as it was.", "A label such as Lu1 counts that element's sites, in the structure's order.", "The formation energy is relative to bcc Ba, hcp Lu (ferromagnetic in r²SCAN, unlike the real metal; the moments lower that metal by about 25 meV per Lu atom) and O₂ molecules.", "The gap in r²SCAN is typically 20 to 30% too narrow, by our tests."], "caution": "Some of these results are doubtful; see the notes after them.", "structure": {"cell": {"a": 10.299, "b": 3.379, "c": 11.93}, "sites": [["Ba", "4c", 0.2463, 0.25, 0.1499], ["Lu", "4c", 0.0724, 0.25, 0.3897], ["Lu", "4c", 0.0782, 0.25, 0.8921], ["O", "4c", 0.07, 0.25, 0.5738], ["O", "4c", 0.2908, 0.25, 0.8461], ["O", "4c", 0.3866, 0.25, 0.5179], ["O", "4c", 0.4804, 0.25, 0.2825]], "relaxed_in": "r²SCAN", "before_relaxation": {"source": "a calculated one from the Materials Project", "space_group": "Pnma", "cell": {"a": 10.276, "b": 3.364, "c": 11.862}, "sites": [["Ba", "4c", 0.2468, 0.25, 0.1502], ["Lu", "4c", 0.0722, 0.25, 0.39], ["Lu", "4c", 0.0774, 0.25, 0.8925], ["O", "4c", 0.0677, 0.25, 0.5734], ["O", "4c", 0.2905, 0.25, 0.8484], ["O", "4c", 0.3884, 0.25, 0.5166], ["O", "4c", 0.4811, 0.25, 0.2827]]}}, "values": {"formation_energy_eV_per_atom": -3.576, "energy_above_hull_meV_per_atom": 0, "cohesive_energy_eV_per_atom": 6.73, "band_gap_eV": 3.54, "gap_is_direct": true, "least_direct_gap_eV": 3.54, "density_g_per_cm3": 8.82, "volume_Å3_per_atom": 14.83, "magnetic_order": "none", "dimensions_of_bonding": 3, "is_polar": false, "nearest_neighbours_Å": {"Lu–O": 2.2, "Ba–O": 2.68}, "neighbours": {"Ba": "8 O at 2.68 to 2.91 Å [1 more O at 3.65 Å]", "Lu1 and Lu2": "6 O at 2.20 to 2.29 Å [LuO₆ octahedron, angles 79 to 104°]", "O1, O2 and O3": "3 Lu at 2.20 to 2.29 Å and 2 Ba at 2.68 to 2.91 Å", "O4": "3 Lu (2 at 2.22 and 1 at 2.26 Å) and 2 Ba at 2.85 and 2.88 Å"}, "shortest_distances_of_other_pairs_Å": {"Ba–Lu": 3.38, "Ba–Ba": 3.38, "Lu–Lu": 3.38}, "lowest_mixture_of_other_formulas": [{"formula": "Ba3Lu4O9", "space_group": "R3", "share_of_atoms": 0.762, "formation_energy_eV_per_atom": -3.486, "structure_is_from": "the Materials Project"}, {"formula": "Lu2O3", "space_group": "Ia-3", "share_of_atoms": 0.238, "formation_energy_eV_per_atom": -3.86, "structure_is_from": "the Materials Project"}], "energy_above_that_mixture_meV_per_atom": -1}, "notes_on_the_results": {"notes": ["Through its 8 O, Ba shares faces with 2 Ba and 2 Lu, edges with 5 Lu, and corners with 2 Ba and 8 Lu. Through its 6 O, Lu1 shares faces with 2 Ba, edges with 4 Lu, and corners with 6 Ba and 4 Lu (Lu–O–Lu 123 to 130°). Through its 6 O, Lu2 shares edges with 5 Ba and 4 Lu, and corners with 2 Ba and 4 Lu (Lu–O–Lu 123 to 130°).", "Learned potentials relaxed some other structures of this formula and put them higher, and DFT didn't calculate them, so one may still be lower. The nearest is in space group Cmcm, and is estimated to lie about 45 meV per atom higher.", "The relaxed crystal is itself among the listed phases, one from the Materials Project, and the Materials Project or the COD lists a sample in its space group.", "No moments survive from a start with parallel spins.", "The band gap is direct, at Γ."]}, "run_times": {"relaxation_and_ground_state": ["r²SCAN single point (28 atoms, 24 k-points, spin-polarised): 11 s on 16 vCPUs (AMD EPYC).", "r²SCAN single point (28 atoms, 96 k-points): 3 s on one H100 GPU.", "r²SCAN relaxation (28 atoms, 24 k-points, 5 steps): 36 s on 4 vCPUs (Intel Xeon 6975P-C).", "r²SCAN single point with band energies (28 atoms, 24 k-points, bands at 66 k-points): 3 s on one H100 GPU.", "r²SCAN single point with band energies (28 atoms, 24 k-points, bands at 4 k-points): 11 s on 4 vCPUs (AMD EPYC 9R05).", "Together these used 6.1 vCPU-minutes and 6 s of an H100."]}}